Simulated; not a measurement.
{"material": "amorphous Si₀.₈Mg₀.₂O₁.₈ on SiGe", "family": "amorphous insulators on silicon, germanium and other cubic channels", "design": {"channel": "SiGe", "host": "Si", "guest": "Mg", "share": 0.2, "nitrogen": 0}, "what": "one cell of amorphous Si₀.₈Mg₀.₂O₁.₈", "formula": "Mg8O72Si32", "method": "Quenched from the melt with the learned potential PET-MAD, which also gave the vibrations, and relaxed with its cell in r²SCAN (our DFT code). The gap with vibrations is from one snapshot, so its difference from the gap at rest is noisy. A gap is at Γ. It passes over one filled level for every 20 anions, and up to as many empty ones that are spread over fewer than ten atoms. The optical permittivity is from r²SCAN in VASP.", "check_against_measurements": {"summary": "This method failed its check, against internal photoemission from one group on 12 channels and photoemission from seven groups on silicon. Between channels, a change in the insulator's conduction edge over the channel's valence edge was 0.68 eV off (root mean square), where 0.5 was allowed and predicting no change gives 0.70. A change of insulator was 0.69 eV off for electrons, against 0.64, and 0.87 for holes, against 0.92. Without silica, both were about twice as far off as predicting no change. Against internal photoemission, the conduction edges of insulators other than silica lay 0.5 eV too low on silicon, on average, and 0.5 eV too high on germanium. Barriers for holes were 0.7 eV too high on average, and Al₂O₃'s and HfO₂'s on silicon 0.9 to 2.3 eV too high. Nine of the alloy channels weren't compared, SiGe among them. The channel's gap, which the barrier for electrons subtracts, is unchecked, as are the density, the permittivity and the bonds.", "properties": {}}, "caveats": ["By our own rule, a cell is partly crystallised if its cations' strongest Bragg peak is over half a perfect crystal's. Glassy ones have 0.15 to 0.4 of it, and some lie between.", "The hybrid's gaps of these glasses can miss those of real films by about 2 eV either way. Silica's is 9.9 eV against a measured 8.9 (Afanas'ev and Stesmans, 2000)."], "quench_ps": 13.8, "partly_crystallised": false, "density_g_cm3": 2.241, "optical_permittivity_zz": 2.177, "gap_ev": {"r2scan": 4.757, "hse06": 5.8, "dielectric_dependent_pbe0": 8.659, "dielectric_dependent_pbe0_with_vibrations": 8.548}, "cations": {"Mg": {"anions_around": 4.0, "median_bond_angstrom": 2.036}, "Si": {"anions_around": 4.031, "median_bond_angstrom": 1.625}}, "largest_force_left_ev_angstrom": 0.026, "structure_from_learned_potential": {"lattice_angstrom": [[11.901, 0.0, 0.0], [0.0, 11.901, 0.0], [0.0, 0.0, 11.901]], "sites_fractional": [["O", 0.2618, 0.1119, 0.2449], ["O", 0.9705, 0.3044, 0.6787], ["O", 0.5825, 0.745, 0.5657], ["O", 0.6768, 0.5632, 0.513], ["Si", 0.2967, 0.958, 0.5334], ["Si", 0.6056, 0.0059, 0.3989], ["Mg", 0.6186, 0.6275, 0.2415], ["Si", 0.4918, 0.966, 0.1839], ["O", 0.4117, 0.3732, 0.8406], ["O", 0.0627, 0.1875, 0.229], ["O", 0.3234, 0.1563, 0.9151], ["Si", 0.5427, 0.2283, 0.4961], ["O", 0.3606, 0.9253, 0.1893], ["O", 0.7956, 0.9339, 0.79], ["O", 0.7714, 0.208, 0.7198], ["Si", 0.9013, 0.1918, 0.6771], ["Mg", 0.038, 0.3708, 0.8039], ["O", 0.1887, 0.7443, 0.1171], ["O", 0.3051, 0.6858, 0.3223], ["Si", 0.9685, 0.109, 0.903], ["O", 0.8868, 0.1994, 0.9653], ["Si", 0.8872, 0.33, 0.0107], ["O", 0.4057, 0.2569, 0.4917], ["Si", 0.211, 0.2213, 0.9408], ["O", 0.6412, 0.6869, 0.0817], ["O", 0.4118, 0.4874, 0.3527], ["Si", 0.5239, 0.6075, 0.0362], ["O", 0.5554, 0.8952, 0.0853], ["O", 0.5769, 0.4955, 0.9769], ["O", 0.5564, 0.3859, 0.4725], ["O", 0.2111, 0.2579, 0.0737], ["O", 0.9507, 0.1018, 0.7684], ["O", 0.8909, 0.125, 0.5556], ["Si", 0.9643, 0.2838, 0.2593], ["O", 0.4969, 0.5147, 0.6442], ["O", 0.7773, 0.7506, 0.7229], ["O", 0.0072, 0.8274, 0.7147], ["O", 0.5675, 0.2224, 0.6348], ["O", 0.7558, 0.3725, 0.0085], ["Si", 0.3025, 0.3744, 0.7676], ["Si", 0.5559, 0.226, 0.1729], ["Si", 0.6029, 0.4702, 0.5756], ["O", 0.4673, 0.5959, 0.1572], ["Si", 0.3936, 0.6156, 0.3945], ["O", 0.4906, 0.3003, 0.2665], ["O", 0.2777, 0.9441, 0.3977], ["O", 0.3895, 0.6961, 0.7231], ["O", 0.7206, 0.0479, 0.343], ["Si", 0.6945, 0.8426, 0.7853], ["O", 0.8722, 0.2067, 0.3231], ["Si", 0.378, 0.5849, 0.6533], ["Si", 0.6616, 0.2822, 0.7147], ["Si", 0.6414, 0.683, 0.4599], ["O", 0.8536, 0.8996, 0.5777], ["O", 0.0372, 0.7366, 0.2902], ["O", 0.7398, 0.7276, 0.3799], ["O", 0.9815, 0.8297, 0.1005], ["Si", 0.5256, 0.4165, 0.3329], ["Mg", 0.1463, 0.6634, 0.398], ["O", 0.0515, 0.7575, 0.5078], ["Si", 0.1962, 0.2248, 0.2036], ["Si", 0.0871, 0.7994, 0.1804], ["O", 0.6762, 0.2363, 0.4379], ["Mg", 0.33, 0.6919, 0.1589], ["O", 0.6304, 0.802, 0.8991], ["O", 0.9205, 0.3365, 0.1444], ["O", 0.9486, 0.9836, 0.9496], ["Si", 0.258, 0.9774, 0.2673], ["O", 0.8831, 0.0247, 0.1555], ["O", 0.9294, 0.9595, 0.3903], ["O", 0.4434, 0.687, 0.9673], ["Si", 0.874, 0.8525, 0.7041], ["Si", 0.6299, 0.3704, 0.9685], ["O", 0.5449, 0.9286, 0.3036], ["O", 0.2838, 0.4959, 0.7047], ["Mg", 0.4571, 0.2353, 0.8997], ["O", 0.5029, 0.1001, 0.1598], ["O", 0.6852, 0.2198, 0.2107], ["O", 0.1847, 0.2837, 0.4824], ["Si", 0.2881, 0.2258, 0.5499], ["Mg", 0.4658, 0.7669, 0.8342], ["Si", 0.5468, 0.8723, 0.5893], ["Mg", 0.9135, 0.7882, 0.3956], ["Si", 0.8978, 0.931, 0.065], ["Si", 0.6548, 0.8162, 0.0354], ["O", 0.0965, 0.1518, 0.9209], ["O", 0.5198, 0.1035, 0.4348], ["O", 0.5757, 0.8818, 0.7248], ["O", 0.2894, 0.2744, 0.6762], ["Si", 0.1524, 0.381, 0.3885], ["O", 0.6314, 0.4739, 0.2784], ["O", 0.2221, 0.3343, 0.2767], ["Si", 0.0861, 0.8512, 0.5987], ["O", 0.6172, 0.2983, 0.8476], ["O", 0.963, 0.4069, 0.9353], ["O", 0.7766, 0.8663, 0.0434], ["O", 0.6847, 0.4043, 0.6606], ["Mg", 0.9922, 0.0375, 0.2652], ["O", 0.5493, 0.2821, 0.0446], ["O", 0.5265, 0.669, 0.3781], ["O", 0.4229, 0.9156, 0.5663], ["O", 0.1948, 0.3384, 0.8562], ["Si", 0.7396, 0.1823, 0.3311], ["O", 0.2219, 0.8681, 0.607], ["O", 0.0194, 0.3662, 0.3492], ["Si", 0.9287, 0.0009, 0.5179], ["O", 0.2772, 0.0887, 0.5619], ["O", 0.1696, 0.507, 0.4206], ["O", 0.3519, 0.621, 0.5233], ["O", 0.0543, 0.9807, 0.5655], ["O", 0.6348, 0.9408, 0.5135], ["O", 0.1331, 0.9324, 0.2285]]}, "structure_after_r2scan": {"lattice_angstrom": [[11.825, -0.049, 0.313], [-0.049, 11.885, -0.268], [0.313, -0.268, 11.85]], "sites_fractional": [["O", 0.2624, 0.1073, 0.2479], ["O", 0.9956, 0.3079, 0.6808], ["O", 0.573, 0.7554, 0.5764], ["O", 0.6751, 0.5734, 0.5217], ["Si", 0.2896, 0.9607, 0.531], ["Si", 0.5993, 0.0054, 0.4028], ["Mg", 0.6281, 0.6297, 0.2509], ["Si", 0.4963, 0.9612, 0.1898], ["O", 0.4249, 0.3649, 0.8146], ["O", 0.0647, 0.1809, 0.2182], ["O", 0.3315, 0.149, 0.8895], ["Si", 0.5442, 0.2331, 0.5017], ["O", 0.3645, 0.9196, 0.1843], ["O", 0.7787, 0.9493, 0.7985], ["O", 0.785, 0.2308, 0.7115], ["Si", 0.9159, 0.2022, 0.6726], ["Mg", 0.0573, 0.3761, 0.8085], ["O", 0.1999, 0.7322, 0.1175], ["O", 0.303, 0.6793, 0.3297], ["Si", 0.9737, 0.1058, 0.8933], ["O", 0.8921, 0.1933, 0.9683], ["Si", 0.8915, 0.3255, 0.015], ["O", 0.4072, 0.2645, 0.508], ["Si", 0.2199, 0.2134, 0.932], ["O", 0.6493, 0.6811, 0.0754], ["O", 0.4111, 0.4835, 0.367], ["Si", 0.5315, 0.6, 0.0471], ["O", 0.5749, 0.8921, 0.0948], ["O", 0.5794, 0.4856, 0.9822], ["O", 0.5599, 0.3902, 0.4806], ["O", 0.2265, 0.2365, 0.0683], ["O", 0.9498, 0.105, 0.7597], ["O", 0.9061, 0.1395, 0.5464], ["Si", 0.9664, 0.2774, 0.2568], ["O", 0.4901, 0.5307, 0.6508], ["O", 0.7647, 0.7684, 0.7131], ["O", 0.9935, 0.8414, 0.7084], ["O", 0.5759, 0.2245, 0.6373], ["O", 0.759, 0.3662, 0.0183], ["Si", 0.3045, 0.3754, 0.7684], ["Si", 0.5594, 0.2211, 0.1756], ["Si", 0.5994, 0.4802, 0.584], ["O", 0.4801, 0.5925, 0.1732], ["Si", 0.3866, 0.614, 0.406], ["O", 0.4957, 0.2986, 0.2748], ["O", 0.276, 0.9414, 0.3943], ["O", 0.373, 0.7061, 0.7404], ["O", 0.714, 0.0433, 0.336], ["Si", 0.6782, 0.8558, 0.7851], ["O", 0.8736, 0.1934, 0.3138], ["Si", 0.3671, 0.594, 0.665], ["Si", 0.6675, 0.2917, 0.7135], ["Si", 0.6332, 0.6878, 0.4687], ["O", 0.8446, 0.9238, 0.5819], ["O", 0.0295, 0.7339, 0.2775], ["O", 0.7309, 0.7284, 0.379], ["O", 0.0007, 0.8241, 0.0785], ["Si", 0.5293, 0.4177, 0.342], ["Mg", 0.1358, 0.6608, 0.3871], ["O", 0.0391, 0.7589, 0.4992], ["Si", 0.201, 0.2154, 0.199], ["Si", 0.0915, 0.7935, 0.1704], ["O", 0.6774, 0.2383, 0.4341], ["Mg", 0.3376, 0.6801, 0.1633], ["O", 0.6176, 0.8021, 0.8981], ["O", 0.9243, 0.3347, 0.1481], ["O", 0.9586, 0.9782, 0.9332], ["Si", 0.2578, 0.9725, 0.2652], ["O", 0.8824, 0.0064, 0.1451], ["O", 0.9232, 0.9593, 0.3845], ["O", 0.4407, 0.6729, 0.9889], ["Si", 0.8613, 0.8727, 0.7037], ["Si", 0.6354, 0.362, 0.9761], ["O", 0.5342, 0.9251, 0.3121], ["O", 0.2787, 0.4999, 0.7212], ["Mg", 0.4651, 0.2325, 0.8821], ["O", 0.5059, 0.0946, 0.1668], ["O", 0.69, 0.2139, 0.2056], ["O", 0.1871, 0.2829, 0.4734], ["Si", 0.2811, 0.2294, 0.5495], ["Mg", 0.4479, 0.7604, 0.8612], ["Si", 0.5366, 0.8844, 0.5976], ["Mg", 0.9061, 0.7886, 0.3882], ["Si", 0.9095, 0.9176, 0.0466], ["Si", 0.6648, 0.8081, 0.0285], ["O", 0.1029, 0.1491, 0.907], ["O", 0.5165, 0.1075, 0.4406], ["O", 0.563, 0.9028, 0.7326], ["O", 0.2612, 0.2827, 0.6761], ["Si", 0.151, 0.3782, 0.3859], ["O", 0.6364, 0.4753, 0.2854], ["O", 0.2215, 0.332, 0.2677], ["Si", 0.0762, 0.8547, 0.5901], ["O", 0.6256, 0.2946, 0.851], ["O", 0.9679, 0.4033, 0.9396], ["O", 0.793, 0.8449, 0.0179], ["O", 0.6767, 0.4178, 0.6694], ["Mg", 0.9846, 0.0343, 0.2559], ["O", 0.5508, 0.2741, 0.0486], ["O", 0.5203, 0.668, 0.3912], ["O", 0.4143, 0.9243, 0.5687], ["O", 0.2076, 0.3411, 0.8729], ["Si", 0.7384, 0.1764, 0.3245], ["O", 0.2121, 0.8691, 0.6006], ["O", 0.0174, 0.3566, 0.3533], ["Si", 0.9287, 0.0093, 0.5113], ["O", 0.269, 0.0929, 0.5589], ["O", 0.1627, 0.5067, 0.4174], ["O", 0.3391, 0.6242, 0.5365], ["O", 0.0534, 0.9821, 0.5512], ["O", 0.6289, 0.9471, 0.5169], ["O", 0.1344, 0.9269, 0.2238]]}, "run_times": ["r²SCAN and HSE06 on the channel's crystal in our DFT code (8 atoms): 40 s on 16 vCPUs (AMD EPYC).", "melt, quench and vibrations of the glass with PET-MAD, 6 runs (112 atoms): 4,597 to 8,632 s each on 4 vCPUs (AMD EPYC).", "r²SCAN relaxation of the glass in our DFT code, 6 runs (112 atoms): 106 to 1,488 s each on 16 vCPUs (AMD EPYC, Intel Xeon).", "levels of the glass in our DFT code, once with HSE06 and twice with dielectric-dependent PBE0, 6 runs (112 atoms): 199 to 477 s each on 16 vCPUs (AMD EPYC, Intel Xeon).", "melt and quench of the insulator on the channel with PET-MAD, 10 runs (244 atoms): 1,240 to 1,732 s each on 16 vCPUs (AMD EPYC).", "r²SCAN relaxation of the stack in our DFT code, 10 runs (244 atoms): 248 to 652 s each on 16 vCPUs (AMD EPYC, Intel Xeon)."]}